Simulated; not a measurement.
{"title": "On amorphous SiO₂ with 1.4 free OH per nm², one Si atom takes 4 SCH₃", "sort": "removal by an acid", "process": "A model of a step in thermal atomic layer etching. Materials and reagents are varied systematically, so this pair needn't be a known or workable etch.", "surface": "amorphous SiO₂ with 1.4 free OH per nm². The reacting atom is one of the top Si atoms, chosen for its low coordination. It starts with 4 O as neighbours.", "notation": "Each energy is that of its equation's right side less the left, so it's negative where energy is released. What isn't in square brackets is a gas.", "series": [{"series": "On oxides, a metal atom takes 4 SCH₃", "what_changes": "the surface", "here": "amorphous SiO₂ with 1.4 free OH per nm²"}, {"series": "On amorphous SiO₂ with 1.4 free OH per nm², one Si atom takes 4 of an anionic ligand", "what_changes": "the ligand", "here": "SCH₃"}, {"series": "On amorphous SiO₂ with 1.4 free OH per nm², one Si atom takes one SCH₃ after another", "what_changes": "their number", "here": 4}, {"series": "On oxides, a metal atom takes as many SCH₃ as its valence", "what_changes": "the surface", "here": "amorphous SiO₂ with 1.4 free OH per nm²"}], "method": {"slab": "The slab was cut from a glass that the learned potential PET-MAD-S 1.6 quenched from the melt, and that r²SCAN+rVV10 relaxed to zero stress. Its lower part is held, and the cut bonds there are capped with H or OH. That potential chose which silanols to condense, and annealed the top, and r²SCAN+rVV10 then chose among several forms. For this record DFT relaxed all but the 34 held atoms of the slab's 95 (Si₂₉H₈O₅₈), in a periodic cell of 12.05 by 12.04 Å at 91° (1.45 nm²) that is 30 Å high.", "dft": "Plane-wave PAW DFT in our DFT code, with a cutoff of 570 eV (around which the plane waves fade out), the Γ point alone, Gaussian smearing of 0.02 eV and a dipole correction. Each gas is one molecule in a box, at the same cutoff. Structures were converged on r²SCAN+rVV10's own forces, to 0.03 eV/Å unless a doubt says otherwise, by our optimiser, in which a learned potential only chooses the next point. Each energy is then a single point with a search for lower electronic states, magnetic ones included. The values in HSE06-D3(BJ), rev-vdW-DF2, RPBE and ωB97M-V are such single points on r²SCAN+rVV10's structures, and not those methods' own minima or saddles. RPBE has no dispersion term, so can put a state that dispersion binds, as it does a large adsorbed molecule, far too high.", "search": "Each changed surface was searched with the potential PET-MAD-S 1.6, learned from r²SCAN without spin, with D3(BJ) added, in 432 to 576 relaxations from random starts, short hot dynamics, ligands placed anew, hops of anions and hops of protons. Only forms in which every ligand is whole and bonded to the reacting atom, and no other metal atom has moved by over 1.6 Å, were counted. None was counted in which a bridge between two other Si has opened. Those counts include a deeper search, from new starts and with more moves of anions, for the surface with 3 SCH₃ on its Si atom and 3 H on its O atoms, the surface with 4 SCH₃ on its Si atom and 4 H on its O atoms and the surface without its Si atom and with 4 H in its place. The vacancy was also searched without the limit on moves, which found nothing over 0.1 eV below the given form. More starts were then made from these states' forms and their relatives' (with other ligands, or more or fewer, on this slab or a like one), and most were first relaxed and ranked with a second learned potential. Such a start led DFT to the given form of [the surface with 3 SCH₃ on its Si atom and 3 H on its O atoms], [the surface with 4 SCH₃ on its Si atom and 4 H on its O atoms] and [the surface without its Si atom and with 4 H in its place]. This record's counts and times leave out that ranking, and the starts that weren't kept. Molecules' shapes and spins were searched with the learned potential OrbMol-v2. DFT relaxed the lowest one or few of each, and its own lowest is given. A lower form may exist."}, "known_errors": ["This sort missed our check against whether acetylacetone etches oxide powders continuously, a little or not at all, which tests only an order. Over 9 cases, the energy of an atom's whole removal from one flat face in r²SCAN+rVV10 put 7 of 20 like pairs (35%) in the measured order, where the mark was 75% and chance gives 50%. So these energies alone don't tell which oxides an acid etches. No other acid was tested. Split afterwards, 4 of 6 pairs of one valence were right, but only 3 of the other 14. The likely reason is that these energies lack the entropy of the gas that is used up, and so favour a metal that takes more ligands.", "A search with twice the effort and another seed led DFT to a form of one of the changed surfaces over 0.1 eV lower in 11 of 46 repeated cases (by up to 1.33 eV). Those repeats were made without any deeper search. On halides, slabs with 1.5 to 2.1 times the atoms changed 12 cases' energies by 0.076 eV on average (2.1% of their mean size), and by at most 0.22. VASP, on the same structures and where it found the same total moments, changed 26 cases' energies by 0.035 eV on average (1.3% of their mean size), and by at most 0.18. A finer k-mesh changed 24 cases' energies by 0.007 eV on average (0.2% of their mean size), and by at most 0.08.", "With two or more ligands on the atom, one search alone can miss a far lower form. ", "Molecules and crystals passed our check of the changes between like cases, against measured or tabulated enthalpies, which include the vibrations that these energies lack. r²SCAN+rVV10's mean errors, with their shares of the enthalpies' mean size, were 0.17 eV (5%) for 19 sublimations of halides, 0.10 eV (9%) for 13 gaseous dimers and adducts, 0.31 eV (33%) for 9 gas reactions that each exchange two to four F for Cl (half of it from InF₃ alone) and 0.33 eV (35%) for 4 reactions that form gaseous acetylacetonates. In the first two groups its values mostly lie above the enthalpies. On r²SCAN+rVV10's structures the four shares were 4, 8, 50 and 52% in HSE06-D3(BJ); 11, 10, 39 and 46% in rev-vdW-DF2; 43, 42, 41 and 53% in RPBE; 4, 5, 35 and 24% in ωB97M-V.", "Energies are electronic ones, extrapolated to no smearing, with no zero-point, thermal or entropy terms and no spin–orbit coupling. They hold for this slab and coverage, and the slab's size wasn't varied for this case.", "These are differences between minima. No barrier was calculated, nor any decomposition of the ligands, and each gas is the one written molecule, though some would condense or form larger ones."], "doubts": ["This is one patch of 1.5 nm² of one glass, whose sites differ from each other and from other patches'. It has strained small rings, and hollows about 5 Å deep. Its two silanols are a vicinal pair, with no hydrogen bond. One top Si is strongly flattened, and may be unusually reactive.", "The reacting Si is in a strained three-membered ring, so it's probably more reactive than most of a silica surface."], "values": [{"quantity": "energy to take up the last ligand from its acid", "definition": "[the surface with 3 SCH₃ on its Si atom and 3 H on its O atoms] + CH₃SH → [the surface with 4 SCH₃ on its Si atom and 4 H on its O atoms]", "eV": {"r²SCAN+rVV10": -0.11, "HSE06-D3(BJ)": -0.25, "rev-vdW-DF2": -0.15, "RPBE": 0.55, "ωB97M-V": -0.09}, "agreement": "The 4 methods with dispersion agree on the sign, and span 0.16 eV, or 145% of r²SCAN+rVV10's value. RPBE, without dispersion, has the opposite sign to r²SCAN+rVV10."}, {"quantity": "energy for the atom to leave with its ligands", "definition": "[the surface with 4 SCH₃ on its Si atom and 4 H on its O atoms] → [the surface without its Si atom and with 4 H in its place] + Si(SCH₃)₄", "eV": {"r²SCAN+rVV10": 1.33, "HSE06-D3(BJ)": 1.51, "rev-vdW-DF2": 1.27, "RPBE": -0.19, "ωB97M-V": 1.33}, "agreement": "The 4 methods with dispersion agree on the sign, and span 0.24 eV, or 18% of r²SCAN+rVV10's value. RPBE, without dispersion, has the opposite sign to r²SCAN+rVV10."}, {"quantity": "energy of the whole removal from this site", "definition": "[the starting surface] + 4 CH₃SH → [the surface without its Si atom and with 4 H in its place] + Si(SCH₃)₄", "eV": {"r²SCAN+rVV10": -1.26, "HSE06-D3(BJ)": -1.46, "rev-vdW-DF2": -1.13, "RPBE": -0.52, "ωB97M-V": -1.0}, "agreement": "The 4 methods with dispersion agree on the sign, and span 0.46 eV, or 37% of r²SCAN+rVV10's value. RPBE, without dispersion, has the same sign as r²SCAN+rVV10."}], "notes": ["In the search for the surface with 3 SCH₃ on its Si atom and 3 H on its O atoms, the learned potential met a form 1.08 eV below the given one, in which a ligand was no longer bonded to the reacting atom, and which DFT didn't calculate. That form was passed over, so the state may be metastable.", "With 3 SCH₃, 1 of the surface's own O has changed site. That state's energy includes this, on which the methods can differ much.", "With 3 SCH₃, the Si atom has moved 3.0 Å from its site, and is already partly removed.", "In the search for the surface with 4 SCH₃ on its Si atom and 4 H on its O atoms, the learned potential met a form 1.18 eV below the given one, in which a ligand was no longer bonded to the reacting atom, and which DFT didn't calculate. That form was passed over, so the state may be metastable.", "With 4 SCH₃, 1 of the surface's own O has changed site. That state's energy includes this, on which the methods can differ much.", "With 4 SCH₃, the Si atom has moved 5.0 Å from its site, and is already partly removed.", "In the search for the surface without its Si atom and with 4 H in its place, the learned potential met a form 1.10 eV below the given one, in which a bridge between two other Si had opened, and which DFT didn't calculate. That form was passed over, so the state may be metastable.", "Around the vacancy, 1 proton lies under the surface, and no way there was calculated. So that state's energy isn't that of binding on top.", "Around the vacancy, 1 of the surface's own O has changed site. That state's energy includes this, on which the methods can differ much."], "states": {"about": "All of these are r²SCAN+rVV10's, unless a key names another method. An atom's number is its place in the cell, and a bonded neighbour is any atom within about 1.3 times the sum of the covalent radii. A slab's gap and edges are those of the whole thin slab at its k-points, surface states and underside included, so they aren't the material's own. Where a molecule has no bound empty level, its LUMO is a state of its box. The dipole is the whole cell's, and is positive where its positive end is on top. Numbers differ from state to state. Positions are those of the reacting atom, its ligands and their bonded neighbours, or of the atoms around a vacancy, with the vacuum along +z.", "each": [{"state": "the starting surface", "formula": "Si₂₉H₈O₅₈", "bonded_neighbours_Å": {"Si79": "O94 1.62, O70 1.62, O68 1.65, O80 1.67"}, "bonds_that_tie_it_to_the_surface_Å": {"Si79": [1.62, 1.65, 1.67]}, "bader_charges_e": {"Si79": 3.34}, "gap_eV": {"r²SCAN+rVV10": 5.78, "HSE06-D3(BJ)": 6.88}, "band_edges_from_the_vacuum_eV": {"r²SCAN+rVV10": {"highest_filled": -7.85, "lowest_empty": -2.07}, "HSE06-D3(BJ)": {"highest_filled": -8.77, "lowest_empty": -1.89}}, "dipole_e_Å": -0.31, "positions_Å": "O68 11.74 6.12 13.35; O70 9.80 6.16 15.10; Si79 11.40 6.35 14.95; O80 12.15 7.78 15.38; O94 12.05 5.18 15.87"}, {"state": "the surface with 3 SCH₃ on its Si atom and 3 H on its O atoms", "formula": "Si₂₉C₃H₂₀S₃O₅₈", "other_starts_relaxed_by_dft_lie_higher_by_eV": [0.44, 0.71, 0.92, 0.99, 1.0], "bonded_neighbours_Å": {"Si79": "O70 1.62, S104 2.11, S109 2.13, S99 2.15", "H96": "O94 1.01", "H97": "O94 0.97", "H98": "O68 0.96"}, "bonds_that_tie_it_to_the_surface_Å": {"Si79": [1.62]}, "ligands'_bonds_to_metal_atoms_Å": ["SCH₃: S99–Si79 2.15", "SCH₃: S104–Si79 2.11", "SCH₃: S109–Si79 2.13"], "rise_from_its_starting_place_Å": 1.96, "bader_charges_e": {"Si79": 2.92, "S99": -0.76, "S104": -0.76, "S109": -0.73, "sum over the ligands": -1.97}, "gap_eV": {"r²SCAN+rVV10": 4.77, "HSE06-D3(BJ)": 5.52}, "dipole_e_Å": 0.22}, {"state": "the surface with 4 SCH₃ on its Si atom and 4 H on its O atoms", "formula": "Si₂₉C₄H₂₄S₄O₅₈", "other_starts_relaxed_by_dft_lie_higher_by_eV": [0.45, 0.48, 0.55, 0.73, 1.0], "bonded_neighbours_Å": {"Si79": "S115 2.10, S105 2.12, S110 2.16, S100 2.17", "H96": "O68 0.96", "H97": "O94 1.01", "H98": "O91 0.96", "H99": "O94 0.99"}, "bonds_that_tie_it_to_the_surface_Å": {"Si79": "none"}, "ligands'_bonds_to_metal_atoms_Å": ["SCH₃: S100–Si79 2.17", "SCH₃: S105–Si79 2.12", "SCH₃: S110–Si79 2.16", "SCH₃: S115–Si79 2.10"], "rise_from_its_starting_place_Å": 2.0, "bader_charges_e": {"Si79": 2.68, "S100": -0.71, "S105": -0.73, "S110": -0.75, "S115": -0.72, "sum over the ligands": -2.54}, "gap_eV": {"r²SCAN+rVV10": 4.58, "HSE06-D3(BJ)": 5.33}, "band_edges_from_the_vacuum_eV": {"r²SCAN+rVV10": {"highest_filled": -6.17, "lowest_empty": -1.58}, "HSE06-D3(BJ)": {"highest_filled": -6.7, "lowest_empty": -1.36}}, "dipole_e_Å": 0.01, "positions_Å": "O68 11.40 6.05 12.76; Si79 13.30 2.16 16.95; O91 19.02 6.65 15.58; O94 10.11 0.52 15.99; H96 10.84 6.80 12.52; H97 11.07 0.22 15.94; H98 18.88 7.57 15.33; H99 10.14 1.40 16.45; S100 13.10 0.09 16.32; C101 12.66 -0.72 17.90; H102 11.70 -0.36 18.27; H103 12.60 -1.78 17.66; H104 13.43 -0.54 18.64; S105 14.23 2.26 18.85; C106 15.77 1.37 18.43; H107 16.39 1.42 19.32; H108 16.27 1.85 17.60; H109 15.56 0.33 18.19; S110 11.39 3.13 17.26; C111 11.11 3.99 15.67; H112 11.15 3.30 14.84; H113 11.83 4.79 15.54; H114 10.10 4.40 15.74; S115 14.44 2.97 15.38; C116 14.78 4.64 16.07; H117 13.86 5.16 16.32; H118 15.30 5.17 15.28; H119 15.42 4.55 16.94"}, {"state": "CH₃SH", "formula": "CH₄S", "bonded_neighbours_Å": {"H1": "S2 1.34"}, "bader_charges_e": {"H1": -0.06, "S2": 0.02}}, {"state": "the surface without its Si atom and with 4 H in its place", "formula": "Si₂₈H₁₂O₅₈", "other_starts_relaxed_by_dft_lie_higher_by_eV": [0.37, 0.4, 0.44], "bonded_neighbours_Å": {"H95": "O70 0.97", "H96": "O93 0.97", "H97": "O79 0.96", "H98": "O68 0.97", "O68": "H98 0.97, Si62 1.63", "O70": "H95 0.97, Si72 1.62", "O79": "H97 0.96, Si75 1.62", "O93": "H96 0.97, H94 0.97, Si71 1.85", "Si71": "O65 1.69, O89 1.72, O78 1.73, O66 1.73, O93 1.85"}, "gap_eV": {"r²SCAN+rVV10": 5.6, "HSE06-D3(BJ)": 6.57}, "dipole_e_Å": -0.07, "positions_Å": "O68 11.41 6.08 12.82; O70 9.55 5.21 15.02; Si71 9.32 0.53 14.33; O79 12.88 -3.56 16.13; O93 10.07 0.51 16.02; H95 10.16 5.38 14.28; H96 10.93 0.07 16.06; H97 12.33 -4.32 16.30; H98 10.89 6.81 12.45"}, {"state": "Si(SCH₃)₄", "formula": "SiC₄H₁₂S₄", "other_starts_relaxed_by_dft_lie_higher_by_eV": [0.09], "bonded_neighbours_Å": {"Si1": "S17 2.13, S12 2.13, S2 2.13, S7 2.13"}, "bader_charges_e": {"Si1": 2.71, "S2": -0.73, "S7": -0.73, "S12": -0.73, "S17": -0.73}, "homo_lumo_gap_eV": {"r²SCAN+rVV10": 4.61, "HSE06-D3(BJ)": 5.31}, "positions_Å": "Si1 9.32 8.77 8.90; S2 8.43 10.01 7.42; C3 6.96 9.00 7.04; H4 6.34 8.88 7.92; H5 6.40 9.54 6.27; H6 7.25 8.03 6.65; S7 8.05 8.38 10.56; C8 7.72 10.09 11.09; H9 7.24 10.65 10.29; H10 7.07 10.03 11.95; H11 8.65 10.59 11.37; S12 11.06 9.89 9.40; C13 11.77 8.77 10.66; H14 12.68 9.26 11.02; H15 12.02 7.81 10.21; H16 11.07 8.63 11.48; S17 9.75 6.80 8.21; C18 10.83 7.21 6.80; H19 11.11 6.27 6.34; H20 11.72 7.74 7.14; H21 10.29 7.82 6.08"}]}, "run_times": ["r²SCAN+rVV10 relaxation in our DFT code, with the learned potential PET-MAD choosing the steps, 21 runs (95 to 119 atoms): 50 to 352 s each on 16 vCPUs (AMD EPYC, AMD EPYC 9755, Intel Xeon, Intel Xeon Platinum 8259CL).", "r²SCAN+rVV10 single point in our DFT code, with a search for lower electronic states, 21 runs (95 to 119 atoms): 51 to 216 s each on 16 vCPUs (AMD EPYC, AMD EPYC 9755, Intel Xeon, Intel Xeon Platinum 8375C).", "search for low forms with the learned potential PET-MAD and D3(BJ), 12 runs (95 to 119 atoms): 1,716 to 6,068 s each on 16 vCPUs (AMD EPYC, Intel Xeon).", "rev-vdW-DF2 single point in our DFT code, with a search for lower electronic states, 5 runs (95 to 119 atoms): 48 to 98 s each on 16 vCPUs (AMD EPYC, AMD EPYC 9755, Intel Xeon 6975P-C).", "RPBE single point in our DFT code, with a search for lower electronic states, 5 runs (95 to 119 atoms): 34 to 63 s each on 16 vCPUs (AMD EPYC, AMD EPYC 9755, Intel Xeon 6975P-C).", "HSE06-D3(BJ) single point in our DFT code, with a search for lower electronic states (95 atoms): 17 s on one H200.", "ωB97M-V single point in our DFT code, with a search for lower electronic states (95 atoms): 24 s on one H200.", "HSE06-D3(BJ) single point in our DFT code, with a search for lower electronic states, 4 runs (98 to 119 atoms): 13 to 15 s each on one H100.", "ωB97M-V single point in our DFT code, with a search for lower electronic states, 4 runs (98 to 119 atoms): 25 to 28 s each on one H100.", "search for a molecule's low forms with the learned potential OrbMol-v2, 2 runs (6 to 21 atoms): 11 to 62 s each on 8 vCPUs (AMD EPYC).", "r²SCAN+rVV10 relaxation of a molecule in our DFT code, with the learned potential OrbMol-v2 choosing the steps, 3 runs (6 to 21 atoms): 18 to 144 s each on 16 vCPUs (AMD EPYC, Intel Xeon).", "r²SCAN+rVV10 single point of a molecule in our DFT code, with a search for lower electronic states (6 atoms): 41 s on 8 vCPUs (AMD EPYC).", "rev-vdW-DF2 single point of a molecule in our DFT code, with a search for lower electronic states (6 atoms): 25 s on 8 vCPUs (AMD EPYC).", "RPBE single point of a molecule in our DFT code, with a search for lower electronic states (6 atoms): 13 s on 8 vCPUs (AMD EPYC).", "HSE06-D3(BJ) single point of a molecule in our DFT code, with a search for lower electronic states (6 atoms): 25 s on 8 vCPUs (AMD EPYC).", "ωB97M-V single point of a molecule in our DFT code, with a search for lower electronic states (6 atoms): 85 s on 8 vCPUs (AMD EPYC).", "r²SCAN+rVV10 single point of a molecule in our DFT code, with a search for lower electronic states, 2 runs (21 atoms): 45 to 83 s each on 16 vCPUs (AMD EPYC, Intel Xeon).", "rev-vdW-DF2 single point of a molecule in our DFT code, with a search for lower electronic states (21 atoms): 43 s on 16 vCPUs (Intel Xeon).", "RPBE single point of a molecule in our DFT code, with a search for lower electronic states (21 atoms): 17 s on 16 vCPUs (AMD EPYC).", "HSE06-D3(BJ) single point of a molecule in our DFT code, with a search for lower electronic states (21 atoms): 11 s on one H100.", "ωB97M-V single point of a molecule in our DFT code, with a search for lower electronic states (21 atoms): 21 s on one H100."]}